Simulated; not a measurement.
{"series": "S in place of the N on the dangling bonds in a stack of Si₃N₄ on the polar faces of GaN", "what_changes": "the site", "about": "These values are gathered from the members' own records, and the series may have further members that aren't given here. A pair of members is compared in the methods that have both. The methods disagree on it if two put it in opposite orders, each by more than any stated margin, and it's otherwise too close to tell if one is within that margin. Signs are counted likewise. A percentage is null where the mean size is within the margin. Agreement between methods doesn't show that they're right.", "quantities": [{"quantity": "the energy that passivation takes up, in eV, with atoms exchanged with their elements and the Fermi level at mid-gap in GaN", "methods_and_checks": ["Plane-wave PAW DFT, with waves that fade out about a cutoff of 510 eV and end at 561, the one k-point (¼, ¼, ¼) and 0.01 eV of Gaussian smearing. The meta-GGA r²SCAN and the screened hybrid HSE06 each relaxed all the atoms, at a fixed lattice. The learned potential PET-MAD proposed the forms. Each defect is in its lowest held charge, and a group such as OH is whole unless a note says otherwise. A layer's band edges are calculated apart, in the same functional on a k-mesh, and lined up by the potential at its inner atoms. They are the bulk material's, and lack a thin layer's confinement, though a monolayer's are those of the lone sheet. A crystal's have r²SCAN's shift from spin–orbit coupling, which nothing else has, and a glass's lie in the tails of its bands. Against 10 measured activation energies of H₂'s reaction with dangling bonds and of the H's loss, with zero-point terms, HSE06 was 0.35 eV off on average (16% of their size). That missed our marks, but beat predicting no change between like cases. The others' mean misses were: HISS 0.36 eV (17%), r²SCAN 0.39 eV (18%). At the Si and Ge of a channel, its barriers counted from H₂ in the gas were on average 0.33 eV too low (21%), and its energies to free an H atom 0.48 eV too high (18%). Some of the measured barriers count from H₂ dissolved in the oxide, which could move that first error by 0.1 eV (6%) either way. Those are all in Si, SiGe, SiC or SiO₂, and no other material's, passivant's or step's energy was checked. r²SCAN's anharmonic X–H stretches were on average 2.6% from 12 measured ones, some of them on free surfaces. That failed our check, as it did no better between like cases than predicting no change. Against 10 measured levels of dangling bonds at Si and SiC under SiO₂, HSE06 was 0.58 eV off on average (28% of the gap). That failed our check, as it did no better between like cases than predicting no change. On Si its +1/0 levels were on average 0.31 eV too low (28%), and its 0/−1 levels 0.13 eV too high (12%). On SiC those of a C adatom over a second-layer C, which may not be the measured centre, were 2.01 eV too high (62%). On the hollow site, which was tried afterwards, its +1/0 level was 0.43 eV too low (13%), and its 0/−1 level 0.92 eV too high (28%). Against 46 measured levels of main-group defects in bulk crystals, placed in the middle of such stacks' channels, HSE06 gave a value for 43, and was 0.13 eV off on average (7% of the gap). That missed our marks, but beat predicting no change between like cases. Against 24 measured levels of transition metals placed likewise, HSE06 was 0.18 eV off on average (13% of the gap). That passed our check. Against 9 measured levels in insulators, which are less surely assigned, HSE06 gave a value for 7, and was 0.54 eV off on average (8% of the insulator's calculated gap), mostly too low. That missed our marks, but beat predicting no change between like cases. Against 36 measured valence offsets at insulators, HSE06 was 0.73 eV off on average (36% of their size), mostly too low. That missed our marks, but beat predicting no change between like cases. HSE06's isotropic hyperfine couplings were a median of 22% from 9 measured ones. That missed our marks, but beat predicting no change between like cases. For Si₃N₄ on the polar faces of GaN, the HSE06 barrier for holes from amorphous Si₃N₄ into GaN, at its (0001) face, is 0.10 eV (23%) over the median of 4 laboratories' measurements, which span 1.6 eV. For Si₃N₄ on the polar faces of GaN, the HSE06 barrier for holes from GaN into amorphous Si₃N₄, at its (000-1) face, is 0.51 eV (11% of the latter layer's calculated gap) under the median of 2 laboratories' measurements. At the nitride's K centre (a dangling bond on Si with three N behind it), HSE06 had the neutral's spin on that Si, as measured, at 6 of 6 sites, and the measured negative U at 2 of 6 sites (with no value at 1). The mean of its two levels was 1.22 eV too low (27% of the gap). This is no independent check. "], "members": [{"member": "a dangling bond on N, backed by three Ga, at H161, 1.0 Å into the GaN from interface 2, the N face, (000-1), of GaN under Si₃N₄", "note": "At mid-gap HSE06 has the charge −1 when bare, and 0 with the passivant. Bare: In HSE06's charge +1 and −1 every held start rebonded, so that the defect left the site at which it was made, or spread into the glass. A level to a charge that stayed includes that rearrangement, which needn't be undone when the carrier returns. Bare: In r²SCAN charge 0 lies 0.51 eV lower, by its relaxation alone, once the defect has moved to a site nearby, which isn't counted here. Bare: In HSE06's charge +1 the defect's rebonding has left Si222 short of a bond, about 4 Å away and 3.0 Å into the amorphous Si₃N₄ from interface 2, the N face, (000-1), of GaN under Si₃N₄. A carrier on such an atom counts as staying at the defect, but the place given and the model of the images don't follow it there. Bare: In HSE06's charge +1 the stack's own anions have bonded to each other (N173–N237), which takes two holes. A level that makes such a bond may be the stack's own, and the search reaches it beside only some defects. ", "HSE06": -0.57, "HISS": -0.72, "r²SCAN": -0.27}, {"member": "a dangling bond on N, backed by three Ga, at H164, 1.1 Å into the GaN from interface 2, the N face, (000-1), of GaN under Si₃N₄", "note": "At mid-gap HSE06 has the charge −1 when bare, and 0 with the passivant.", "HSE06": -1.9, "HISS": -1.97, "r²SCAN": -1.62}, {"member": "a dangling bond on N, backed by three Ga, at H174, 1.0 Å into the GaN from interface 2, the N face, (000-1), of GaN under Si₃N₄", "note": "At mid-gap HSE06 has the charge −1 when bare, and 0 with the passivant. With the passivant: In HSE06's charge +2 every held start rebonded, so that the defect left the site at which it was made, or spread into the glass. A level to a charge that stayed includes that rearrangement, which needn't be undone when the carrier returns. ", "HSE06": -1.32, "HISS": -1.4, "r²SCAN": -1.03}, {"member": "a dangling bond on N, backed by two Si and one Ga, at H154, 1.2 Å into the amorphous Si₃N₄ from interface 1, the Ga face, (0001), of GaN under Si₃N₄", "note": "At mid-gap HSE06 has the charge −1 when bare, and 0 with the passivant. ", "HSE06": -0.51, "HISS": -0.62, "r²SCAN": -0.22}, {"member": "a dangling bond on N, backed by two Si and one Ga, at H156, 1.3 Å into the amorphous Si₃N₄ from interface 1, the Ga face, (0001), of GaN under Si₃N₄", "note": "At mid-gap HSE06 has the charge −1 when bare, and 0 with the passivant. ", "HSE06": -0.7, "HISS": -0.77, "r²SCAN": -0.42}, {"member": "a dangling bond on N, backed by two Si and one Ga, at H158, 1.4 Å into the amorphous Si₃N₄ from interface 1, the Ga face, (0001), of GaN under Si₃N₄", "note": "At mid-gap HSE06 has the charge −1 when bare, and 0 with the passivant. ", "HSE06": -1.07, "HISS": -1.16, "r²SCAN": -0.78}, {"member": "a dangling bond on N, backed by two Si, at H176, 2.5 Å into the amorphous Si₃N₄ from interface 2, the N face, (000-1), of GaN under Si₃N₄", "note": "At mid-gap HSE06 has the charge +1 when bare, and 0 with the passivant. With the passivant: In HSE06's charge +2, −1 and −2 every held start rebonded, so that the defect left the site at which it was made, or spread into the glass. A level to a charge that stayed includes that rearrangement, which needn't be undone when the carrier returns.", "HSE06": -1.39, "HISS": -1.77, "r²SCAN": -1.43}, {"member": "a dangling bond on N, backed by two Si, at H182, 5.4 Å into the amorphous Si₃N₄ from interface 1, the Ga face, (0001), of GaN under Si₃N₄", "HSE06": -0.71, "HISS": -0.82, "r²SCAN": -0.42}, {"member": "a dangling bond on N, backed by two Si, at H186, 2.7 Å into the amorphous Si₃N₄ from interface 1, the Ga face, (0001), of GaN under Si₃N₄", "note": "At mid-gap HSE06 has the charge −1 when bare, and 0 with the passivant. With the passivant: In HSE06's charge +2 every held start rebonded, so that the defect left the site at which it was made, or spread into the glass. A level to a charge that stayed includes that rearrangement, which needn't be undone when the carrier returns.", "HSE06": 0.3, "HISS": 0.36, "r²SCAN": 0.6}], "agreement": {"margin": 0.05, "all methods": {"on_each_member's_sign": {"agree": 9, "disagree": 0}, "on_each_pair's_order": {"agree": 33, "disagree": 0, "too_close_to_tell": 3}}, "HISS against HSE06": {"on_each_member's_sign": {"agree": 9, "disagree": 0}, "on_each_pair's_order": {"agree": 34, "disagree": 0, "too_close_to_tell": 2}, "mean_difference": -0.111, "mean_absolute_difference_as_percent_of_the_mean_size": 13.2, "mean_absolute_difference_in_changes_between_members_as_percent_of_their_mean_size": 15.9}, "r²SCAN against HSE06": {"on_each_member's_sign": {"agree": 9, "disagree": 0}, "on_each_pair's_order": {"agree": 34, "disagree": 0, "too_close_to_tell": 2}, "mean_difference": 0.253, "mean_absolute_difference_as_percent_of_the_mean_size": 27.9, "mean_absolute_difference_in_changes_between_members_as_percent_of_their_mean_size": 10.8}}}, {"quantity": "the level +2/+1 with the passivant, in eV over the valence edge of GaN", "methods_and_checks": ["Plane-wave PAW DFT, with waves that fade out about a cutoff of 510 eV and end at 561, the one k-point (¼, ¼, ¼) and 0.01 eV of Gaussian smearing. The meta-GGA r²SCAN and the screened hybrid HSE06 each relaxed all the atoms, at a fixed lattice. The learned potential PET-MAD proposed the forms. Each defect is in its lowest held charge, and a group such as OH is whole unless a note says otherwise. A layer's band edges are calculated apart, in the same functional on a k-mesh, and lined up by the potential at its inner atoms. They are the bulk material's, and lack a thin layer's confinement, though a monolayer's are those of the lone sheet. A crystal's have r²SCAN's shift from spin–orbit coupling, which nothing else has, and a glass's lie in the tails of its bands. Against 10 measured activation energies of H₂'s reaction with dangling bonds and of the H's loss, with zero-point terms, HSE06 was 0.35 eV off on average (16% of their size). That missed our marks, but beat predicting no change between like cases. The others' mean misses were: HISS 0.36 eV (17%), r²SCAN 0.39 eV (18%). At the Si and Ge of a channel, its barriers counted from H₂ in the gas were on average 0.33 eV too low (21%), and its energies to free an H atom 0.48 eV too high (18%). Some of the measured barriers count from H₂ dissolved in the oxide, which could move that first error by 0.1 eV (6%) either way. Those are all in Si, SiGe, SiC or SiO₂, and no other material's, passivant's or step's energy was checked. r²SCAN's anharmonic X–H stretches were on average 2.6% from 12 measured ones, some of them on free surfaces. That failed our check, as it did no better between like cases than predicting no change. Against 10 measured levels of dangling bonds at Si and SiC under SiO₂, HSE06 was 0.58 eV off on average (28% of the gap). That failed our check, as it did no better between like cases than predicting no change. On Si its +1/0 levels were on average 0.31 eV too low (28%), and its 0/−1 levels 0.13 eV too high (12%). On SiC those of a C adatom over a second-layer C, which may not be the measured centre, were 2.01 eV too high (62%). On the hollow site, which was tried afterwards, its +1/0 level was 0.43 eV too low (13%), and its 0/−1 level 0.92 eV too high (28%). Against 46 measured levels of main-group defects in bulk crystals, placed in the middle of such stacks' channels, HSE06 gave a value for 43, and was 0.13 eV off on average (7% of the gap). That missed our marks, but beat predicting no change between like cases. Against 24 measured levels of transition metals placed likewise, HSE06 was 0.18 eV off on average (13% of the gap). That passed our check. Against 9 measured levels in insulators, which are less surely assigned, HSE06 gave a value for 7, and was 0.54 eV off on average (8% of the insulator's calculated gap), mostly too low. That missed our marks, but beat predicting no change between like cases. Against 36 measured valence offsets at insulators, HSE06 was 0.73 eV off on average (36% of their size), mostly too low. That missed our marks, but beat predicting no change between like cases. HSE06's isotropic hyperfine couplings were a median of 22% from 9 measured ones. That missed our marks, but beat predicting no change between like cases. For Si₃N₄ on the polar faces of GaN, the HSE06 barrier for holes from amorphous Si₃N₄ into GaN, at its (0001) face, is 0.10 eV (23%) over the median of 4 laboratories' measurements, which span 1.6 eV. For Si₃N₄ on the polar faces of GaN, the HSE06 barrier for holes from GaN into amorphous Si₃N₄, at its (000-1) face, is 0.51 eV (11% of the latter layer's calculated gap) under the median of 2 laboratories' measurements. At the nitride's K centre (a dangling bond on Si with three N behind it), HSE06 had the neutral's spin on that Si, as measured, at 6 of 6 sites, and the measured negative U at 2 of 6 sites (with no value at 1). The mean of its two levels was 1.22 eV too low (27% of the gap). This is no independent check. "], "members": [{"member": "a dangling bond on N, backed by two Si, at H176, 2.5 Å into the amorphous Si₃N₄ from interface 2, the N face, (000-1), of GaN under Si₃N₄", "note": "In HSE06 these two charges are never the lowest together. With the passivant: In HSE06's charge +2, −1 and −2 every held start rebonded, so that the defect left the site at which it was made, or spread into the glass. A level to a charge that stayed includes that rearrangement, which needn't be undone when the carrier returns.", "HSE06": 1.46, "HISS": 1.78, "TASK": 0.83, "r²SCAN": 0.73}, {"member": "a dangling bond on N, backed by two Si, at H186, 2.7 Å into the amorphous Si₃N₄ from interface 1, the Ga face, (0001), of GaN under Si₃N₄", "note": "In HSE06 these two charges are never the lowest together. With the passivant: In HSE06's charge +2 every held start rebonded, so that the defect left the site at which it was made, or spread into the glass. A level to a charge that stayed includes that rearrangement, which needn't be undone when the carrier returns.", "HSE06": 1.49, "HISS": 1.76, "TASK": 0.87, "r²SCAN": 0.76}], "agreement": {"margin": 0.05, "HISS against HSE06": {"on_each_member's_sign": {"agree": 2, "disagree": 0}, "on_each_pair's_order": {"agree": 0, "disagree": 0, "too_close_to_tell": 1}, "mean_difference": 0.295, "mean_absolute_difference_as_percent_of_the_mean_size": 20.0, "mean_absolute_difference_in_changes_between_members_as_percent_of_their_mean_size": null}, "TASK against HSE06": {"on_each_member's_sign": {"agree": 2, "disagree": 0}, "on_each_pair's_order": {"agree": 0, "disagree": 0, "too_close_to_tell": 1}, "mean_difference": -0.625, "mean_absolute_difference_as_percent_of_the_mean_size": 42.4, "mean_absolute_difference_in_changes_between_members_as_percent_of_their_mean_size": null}, "r²SCAN against HSE06": {"on_each_member's_sign": {"agree": 2, "disagree": 0}, "on_each_pair's_order": {"agree": 0, "disagree": 0, "too_close_to_tell": 1}, "mean_difference": -0.73, "mean_absolute_difference_as_percent_of_the_mean_size": 49.5, "mean_absolute_difference_in_changes_between_members_as_percent_of_their_mean_size": null}}}, {"quantity": "the level +2/0 with the passivant, in eV over the valence edge of GaN", "methods_and_checks": ["Plane-wave PAW DFT, with waves that fade out about a cutoff of 510 eV and end at 561, the one k-point (¼, ¼, ¼) and 0.01 eV of Gaussian smearing. The meta-GGA r²SCAN and the screened hybrid HSE06 each relaxed all the atoms, at a fixed lattice. The learned potential PET-MAD proposed the forms. Each defect is in its lowest held charge, and a group such as OH is whole unless a note says otherwise. A layer's band edges are calculated apart, in the same functional on a k-mesh, and lined up by the potential at its inner atoms. They are the bulk material's, and lack a thin layer's confinement, though a monolayer's are those of the lone sheet. A crystal's have r²SCAN's shift from spin–orbit coupling, which nothing else has, and a glass's lie in the tails of its bands. Against 10 measured activation energies of H₂'s reaction with dangling bonds and of the H's loss, with zero-point terms, HSE06 was 0.35 eV off on average (16% of their size). That missed our marks, but beat predicting no change between like cases. The others' mean misses were: HISS 0.36 eV (17%), r²SCAN 0.39 eV (18%). At the Si and Ge of a channel, its barriers counted from H₂ in the gas were on average 0.33 eV too low (21%), and its energies to free an H atom 0.48 eV too high (18%). Some of the measured barriers count from H₂ dissolved in the oxide, which could move that first error by 0.1 eV (6%) either way. Those are all in Si, SiGe, SiC or SiO₂, and no other material's, passivant's or step's energy was checked. r²SCAN's anharmonic X–H stretches were on average 2.6% from 12 measured ones, some of them on free surfaces. That failed our check, as it did no better between like cases than predicting no change. Against 10 measured levels of dangling bonds at Si and SiC under SiO₂, HSE06 was 0.58 eV off on average (28% of the gap). That failed our check, as it did no better between like cases than predicting no change. On Si its +1/0 levels were on average 0.31 eV too low (28%), and its 0/−1 levels 0.13 eV too high (12%). On SiC those of a C adatom over a second-layer C, which may not be the measured centre, were 2.01 eV too high (62%). On the hollow site, which was tried afterwards, its +1/0 level was 0.43 eV too low (13%), and its 0/−1 level 0.92 eV too high (28%). Against 46 measured levels of main-group defects in bulk crystals, placed in the middle of such stacks' channels, HSE06 gave a value for 43, and was 0.13 eV off on average (7% of the gap). That missed our marks, but beat predicting no change between like cases. Against 24 measured levels of transition metals placed likewise, HSE06 was 0.18 eV off on average (13% of the gap). That passed our check. Against 9 measured levels in insulators, which are less surely assigned, HSE06 gave a value for 7, and was 0.54 eV off on average (8% of the insulator's calculated gap), mostly too low. That missed our marks, but beat predicting no change between like cases. Against 36 measured valence offsets at insulators, HSE06 was 0.73 eV off on average (36% of their size), mostly too low. That missed our marks, but beat predicting no change between like cases. HSE06's isotropic hyperfine couplings were a median of 22% from 9 measured ones. That missed our marks, but beat predicting no change between like cases. For Si₃N₄ on the polar faces of GaN, the HSE06 barrier for holes from amorphous Si₃N₄ into GaN, at its (0001) face, is 0.10 eV (23%) over the median of 4 laboratories' measurements, which span 1.6 eV. For Si₃N₄ on the polar faces of GaN, the HSE06 barrier for holes from GaN into amorphous Si₃N₄, at its (000-1) face, is 0.51 eV (11% of the latter layer's calculated gap) under the median of 2 laboratories' measurements. At the nitride's K centre (a dangling bond on Si with three N behind it), HSE06 had the neutral's spin on that Si, as measured, at 6 of 6 sites, and the measured negative U at 2 of 6 sites (with no value at 1). The mean of its two levels was 1.22 eV too low (27% of the gap). This is no independent check. "], "members": [{"member": "a dangling bond on N, backed by two Si, at H176, 2.5 Å into the amorphous Si₃N₄ from interface 2, the N face, (000-1), of GaN under Si₃N₄", "note": "With the passivant: In HSE06's charge +2, −1 and −2 every held start rebonded, so that the defect left the site at which it was made, or spread into the glass. A level to a charge that stayed includes that rearrangement, which needn't be undone when the carrier returns.", "HSE06": 1.46, "HISS": 1.78, "TASK": 0.87, "r²SCAN": 0.84}, {"member": "a dangling bond on N, backed by two Si, at H186, 2.7 Å into the amorphous Si₃N₄ from interface 1, the Ga face, (0001), of GaN under Si₃N₄", "note": "With the passivant: In HSE06's charge +2 every held start rebonded, so that the defect left the site at which it was made, or spread into the glass. A level to a charge that stayed includes that rearrangement, which needn't be undone when the carrier returns.", "HSE06": 1.08, "HISS": 1.33, "TASK": 0.52, "r²SCAN": 0.51}], "agreement": {"margin": 0.05, "HISS against HSE06": {"on_each_member's_sign": {"agree": 2, "disagree": 0}, "on_each_pair's_order": {"agree": 1, "disagree": 0}, "mean_difference": 0.285, "mean_absolute_difference_as_percent_of_the_mean_size": 22.4, "mean_absolute_difference_in_changes_between_members_as_percent_of_their_mean_size": 18.4}, "TASK against HSE06": {"on_each_member's_sign": {"agree": 2, "disagree": 0}, "on_each_pair's_order": {"agree": 1, "disagree": 0}, "mean_difference": -0.575, "mean_absolute_difference_as_percent_of_the_mean_size": 45.3, "mean_absolute_difference_in_changes_between_members_as_percent_of_their_mean_size": 7.9}, "r²SCAN against HSE06": {"on_each_member's_sign": {"agree": 2, "disagree": 0}, "on_each_pair's_order": {"agree": 1, "disagree": 0}, "mean_difference": -0.595, "mean_absolute_difference_as_percent_of_the_mean_size": 46.9, "mean_absolute_difference_in_changes_between_members_as_percent_of_their_mean_size": 13.2}}}, {"quantity": "the level +1/0 with the passivant, in eV over the valence edge of GaN", "methods_and_checks": ["Plane-wave PAW DFT, with waves that fade out about a cutoff of 510 eV and end at 561, the one k-point (¼, ¼, ¼) and 0.01 eV of Gaussian smearing. The meta-GGA r²SCAN and the screened hybrid HSE06 each relaxed all the atoms, at a fixed lattice. The learned potential PET-MAD proposed the forms. Each defect is in its lowest held charge, and a group such as OH is whole unless a note says otherwise. A layer's band edges are calculated apart, in the same functional on a k-mesh, and lined up by the potential at its inner atoms. They are the bulk material's, and lack a thin layer's confinement, though a monolayer's are those of the lone sheet. A crystal's have r²SCAN's shift from spin–orbit coupling, which nothing else has, and a glass's lie in the tails of its bands. Against 10 measured activation energies of H₂'s reaction with dangling bonds and of the H's loss, with zero-point terms, HSE06 was 0.35 eV off on average (16% of their size). That missed our marks, but beat predicting no change between like cases. The others' mean misses were: HISS 0.36 eV (17%), r²SCAN 0.39 eV (18%). At the Si and Ge of a channel, its barriers counted from H₂ in the gas were on average 0.33 eV too low (21%), and its energies to free an H atom 0.48 eV too high (18%). Some of the measured barriers count from H₂ dissolved in the oxide, which could move that first error by 0.1 eV (6%) either way. Those are all in Si, SiGe, SiC or SiO₂, and no other material's, passivant's or step's energy was checked. r²SCAN's anharmonic X–H stretches were on average 2.6% from 12 measured ones, some of them on free surfaces. That failed our check, as it did no better between like cases than predicting no change. Against 10 measured levels of dangling bonds at Si and SiC under SiO₂, HSE06 was 0.58 eV off on average (28% of the gap). That failed our check, as it did no better between like cases than predicting no change. On Si its +1/0 levels were on average 0.31 eV too low (28%), and its 0/−1 levels 0.13 eV too high (12%). On SiC those of a C adatom over a second-layer C, which may not be the measured centre, were 2.01 eV too high (62%). On the hollow site, which was tried afterwards, its +1/0 level was 0.43 eV too low (13%), and its 0/−1 level 0.92 eV too high (28%). Against 46 measured levels of main-group defects in bulk crystals, placed in the middle of such stacks' channels, HSE06 gave a value for 43, and was 0.13 eV off on average (7% of the gap). That missed our marks, but beat predicting no change between like cases. Against 24 measured levels of transition metals placed likewise, HSE06 was 0.18 eV off on average (13% of the gap). That passed our check. Against 9 measured levels in insulators, which are less surely assigned, HSE06 gave a value for 7, and was 0.54 eV off on average (8% of the insulator's calculated gap), mostly too low. That missed our marks, but beat predicting no change between like cases. Against 36 measured valence offsets at insulators, HSE06 was 0.73 eV off on average (36% of their size), mostly too low. That missed our marks, but beat predicting no change between like cases. HSE06's isotropic hyperfine couplings were a median of 22% from 9 measured ones. That missed our marks, but beat predicting no change between like cases. For Si₃N₄ on the polar faces of GaN, the HSE06 barrier for holes from amorphous Si₃N₄ into GaN, at its (0001) face, is 0.10 eV (23%) over the median of 4 laboratories' measurements, which span 1.6 eV. For Si₃N₄ on the polar faces of GaN, the HSE06 barrier for holes from GaN into amorphous Si₃N₄, at its (000-1) face, is 0.51 eV (11% of the latter layer's calculated gap) under the median of 2 laboratories' measurements. At the nitride's K centre (a dangling bond on Si with three N behind it), HSE06 had the neutral's spin on that Si, as measured, at 6 of 6 sites, and the measured negative U at 2 of 6 sites (with no value at 1). The mean of its two levels was 1.22 eV too low (27% of the gap). This is no independent check. "], "members": [{"member": "a dangling bond on N, backed by two Si, at H176, 2.5 Å into the amorphous Si₃N₄ from interface 2, the N face, (000-1), of GaN under Si₃N₄", "note": "In HSE06 these two charges are never the lowest together. With the passivant: In HSE06's charge +2, −1 and −2 every held start rebonded, so that the defect left the site at which it was made, or spread into the glass. A level to a charge that stayed includes that rearrangement, which needn't be undone when the carrier returns.", "HSE06": 1.45, "HISS": 1.78, "TASK": 0.91, "r²SCAN": 0.94}, {"member": "a dangling bond on N, backed by two Si, at H182, 5.4 Å into the amorphous Si₃N₄ from interface 1, the Ga face, (0001), of GaN under Si₃N₄", "HSE06": 0.61, "HISS": 0.79, "TASK": 0.24, "r²SCAN": 0.34}, {"member": "a dangling bond on N, backed by two Si, at H186, 2.7 Å into the amorphous Si₃N₄ from interface 1, the Ga face, (0001), of GaN under Si₃N₄", "note": "In HSE06 these two charges are never the lowest together. With the passivant: In HSE06's charge +2 every held start rebonded, so that the defect left the site at which it was made, or spread into the glass. A level to a charge that stayed includes that rearrangement, which needn't be undone when the carrier returns.", "HSE06": 0.66, "HISS": 0.89, "TASK": 0.18, "r²SCAN": 0.27}], "agreement": {"margin": 0.05, "HISS against HSE06": {"on_each_member's_sign": {"agree": 3, "disagree": 0}, "on_each_pair's_order": {"agree": 2, "disagree": 0, "too_close_to_tell": 1}, "mean_difference": 0.247, "mean_absolute_difference_as_percent_of_the_mean_size": 27.2, "mean_absolute_difference_in_changes_between_members_as_percent_of_their_mean_size": 17.9}, "TASK against HSE06": {"on_each_member's_sign": {"agree": 3, "disagree": 0}, "on_each_pair's_order": {"agree": 2, "disagree": 0, "too_close_to_tell": 1}, "mean_difference": -0.463, "mean_absolute_difference_as_percent_of_the_mean_size": 51.1, "mean_absolute_difference_in_changes_between_members_as_percent_of_their_mean_size": 20.2}, "r²SCAN against HSE06": {"on_each_member's_sign": {"agree": 3, "disagree": 0}, "on_each_pair's_order": {"agree": 2, "disagree": 0, "too_close_to_tell": 1}, "mean_difference": -0.39, "mean_absolute_difference_as_percent_of_the_mean_size": 43.0, "mean_absolute_difference_in_changes_between_members_as_percent_of_their_mean_size": 28.6}}}]}